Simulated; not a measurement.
{"formula": "Ca10(O2)(PO4)6", "space_group": "P-3", "property": "spin–orbit splittings at the band edges", "method": {"name": "r²SCAN with spin–orbit coupling", "program": "dft", "known_error": "In our tests on 11 semiconductors with no atom heavier than tellurium, r²SCAN's split-off energies were typically 5% under the measured ones (in Carrier and Wei, arXiv:cond-mat/0403409), while its gaps are usually too narrow, and its spin splittings have had only one test against measurement (Sakano et al., arXiv:1205.3005)."}, "notes": ["The bands, and so the gap, were made self-consistent with spin–orbit coupling, with no atom moved.", "The crystal has an inversion, which with time reversal keeps every level twofold, so no band's spins are split.", "The remaining notes are on the crystal's structure and ground state.", "The gap in r²SCAN is typically 20 to 30% too narrow, by our tests."], "structure": {"cell": {"a": 9.35, "c": 6.839}, "sites": [["Ca", "2d", "1/3", "2/3", 0.0133], ["Ca", "2d", "1/3", "2/3", 0.5172], ["Ca", "6g", -0.0078, 0.2396, 0.2414], ["P", "6g", 0.0283, 0.6316, 0.2538], ["O", "2c", 0, 0, 0.1105], ["O", "6g", 0.0704, 0.7596, 0.4173], ["O", "6g", 0.0982, 0.7286, 0.0622], ["O", "6g", 0.1177, 0.5323, 0.287], ["O", "6g", 0.1596, 0.4832, 0.7569]], "relaxed_in": "r²SCAN", "starting_structure": "a guess, made by putting other elements into another crystal's structure, and relaxing or resizing it with learned potentials"}, "values": {"r²SCAN_gap_without_the_coupling_eV": 3.62, "r²SCAN_gap_with_the_coupling_eV": 3.61, "valence_top_at": "Γ", "conduction_bottom_at": "A", "valence_spin_splitting_meV": 0, "valence_spin_splitting_coefficient_α_eV_Å": 0, "conduction_spin_splitting_meV": 0, "conduction_spin_splitting_coefficient_α_eV_Å": 0}, "ground_state": {"method": "r²SCAN", "program": "dft", "energy_above_hull_meV_per_atom": 0, "magnetic_order": "none"}, "notes_on_the_results": {"notes": ["Without the coupling, neither edge is a threefold level that lies clear of the other bands, so no split-off energy is given."]}, "run_times": {"this_property": ["r²SCAN+SOC single point with band energies (42 atoms, 24 k-points, with a search for the band edges over many further k-points): 39 s on 16 vCPUs (AMD EPYC)."]}}